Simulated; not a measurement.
{"material": "amorphous CaO on monolayer WSe₂", "family": "amorphous insulators on monolayer channels", "design": {"channel": "WSe2", "host": "Ca", "guest": null, "share": 0.5, "nitrogen": 0}, "what": "one periodic stack of partly crystallised CaO and monolayer WSe₂, with two interfaces", "formula": "Ca66W12H8O70Se24", "method": "A stack is periodic, with one perfect trigonal prismatic sheet of 12 formula units between the two faces of a film of the insulator. The film was melted and quenched alone by the learned potential PET-MAD, with every mass set to 25 u, and four hydrogens on each face, which extra anions balance (two H₂O in an oxide). Restraints kept it within 21 Å, the anions apart, and each hydrogen on an anion near its face. That potential, with D3's dispersion, laid the sheet on the film and set the stack's height. Then r²SCAN+rVV10 relaxed its atoms for up to about eight steps at Γ, and r²SCAN at one other k-point lined up the sheet and the film's middle by the potentials at their atoms. The insulator's edges are medians over 6 cells of the glass alone, which PET-MAD quenched and r²SCAN relaxed. They are from PBE0 with 1/ε∞ of exact exchange, in one snapshot of PET-MAD's zero-point and 300 K vibrations. The sheet is cut from the 2H crystal, as r²SCAN+rVV10 relaxes that. Its edges are the free sheet's in HSE06, each moved as spin–orbit coupling moves r²SCAN's. The code is our DFT code, but for the crystal, the spin–orbit shifts and the glass's ε∞, which are VASP's.", "check_against_measurements": {"summary": "This method failed its check, against 20 barriers for holes by photoemission on MoS₂ and WS₂ of one or more layers. A change of insulator was 1.31 eV off (root mean square), where 0.5 was allowed and predicting no change gives 1.28. The values were 1.0 eV off, and the worst, one each of TiO₂ and ZnO, 2.5 eV. Three changes of channel on silica were 0.95 eV off, against 0.57. Six conduction edges by internal photoemission were from 0.4 eV too low to 1.4 eV too high. These figures are from before hydrogen was tethered to the anions in the melt. The channel's gap, which the barrier for electrons subtracts, is unchecked, as are the density, the permittivity and the bonds.", "properties": {}}, "caveats": ["The barriers rest on the dipoles of the film's faces, which the potential and the assumed amount of hydrogen set, and the standard errors leave that out. The potential feels no long-range field, and nothing keeps a film unpolarised. So a stack's barriers are for the film's middle, between faces whose own can differ by 2 eV. An insulator that is grown on a sheet may meet it quite differently, and its screening of the sheet's gap isn't included.", "A stack has a gap if r²SCAN gives it over 0.3 eV at its one k-point. The others are averaged in, and the mean is unsound if they are the majority.", "By our own rule, a cell is partly crystallised if its cations' strongest Bragg peak is over half a perfect crystal's. Glassy ones have 0.15 to 0.4 of it, and some lie between.", "The hybrid's gaps of these glasses can miss those of real films by about 2 eV either way. Silica's is 9.9 eV against a measured 8.9 (Afanas'ev and Stesmans, 2000).", "The quick quench leaves defects in some films, such as molecules of water, or silicon with under four anions."], "caution": "Some of these results are doubtful; see the notes after them.", "this_stack": {"electron_barrier_ev": 2.535, "hole_barrier_ev": 0.47, "r2scan_gap_at_one_k_point_ev": 0.736}, "mean_of_all_stacks": {"electron_barrier_ev": 2.471, "hole_barrier_ev": 0.534, "percent_with_a_gap": 81.25}, "partly_crystallised": true, "strongest_bragg_peak_of_the_cations": 0.819, "closest_pair_across_without_hydrogen": {"atoms": "Se–O", "angstrom": 2.69}, "hydrogens_on_no_anion": 0, "oxygens_with_two_or_more_hydrogens": 0, "quench_ps": 15.6, "structure_from_learned_potential": {"lattice_angstrom": [[11.424, 0.0, 0.0], [-5.712, 9.894, 0.0], [0.0, 0.0, 25.973]], "sites_fractional": [["W", 0.183, 0.6787, 0.0548], ["Se", 0.8502, 0.3447, 0.9898], ["Se", 0.8504, 0.345, 0.1171], ["W", 0.3518, 0.011, 0.0558], ["Se", 0.0178, 0.6792, 0.9902], ["Se", 0.0162, 0.6763, 0.1195], ["W", 0.1838, 0.1806, 0.0549], ["Se", 0.85, 0.8448, 0.9906], ["Se", 0.8488, 0.8457, 0.1181], ["W", 0.3497, 0.5126, 0.0549], ["Se", 0.017, 0.1773, 0.99], ["Se", 0.0174, 0.18, 0.1178], ["W", 0.5171, 0.8459, 0.0551], ["Se", 0.1844, 0.5131, 0.9902], ["Se", 0.1821, 0.5112, 0.1187], ["W", 0.5155, 0.3446, 0.0544], ["Se", 0.1798, 0.0072, 0.9949], ["Se", 0.1829, 0.0118, 0.1187], ["W", 0.6822, 0.6798, 0.0546], ["Se", 0.3495, 0.3457, 0.9908], ["Se", 0.3501, 0.3463, 0.1186], ["W", 0.8494, 0.0123, 0.0545], ["Se", 0.5161, 0.6793, 0.9905], ["Se", 0.5162, 0.6786, 0.1191], ["W", 0.6835, 0.1768, 0.054], ["Se", 0.3502, 0.8455, 0.991], ["Se", 0.3497, 0.8442, 0.1196], ["W", 0.8527, 0.5136, 0.0541], ["Se", 0.5157, 0.1773, 0.9909], ["Se", 0.519, 0.1795, 0.1181], ["W", 0.0133, 0.8401, 0.0558], ["Se", 0.6833, 0.5127, 0.9909], ["Se", 0.6841, 0.5125, 0.1173], ["W", 0.0181, 0.3457, 0.0537], ["Se", 0.6831, 0.0103, 0.99], ["Se", 0.6835, 0.0123, 0.119], ["O", 0.9218, 0.8424, 0.7231], ["Ca", 0.7129, 0.5449, 0.4786], ["O", 0.5251, 0.3306, 0.4898], ["O", 0.6094, 0.6358, 0.5402], ["O", 0.7654, 0.2415, 0.6249], ["Ca", 0.2011, 0.3722, 0.7622], ["O", 0.3731, 0.019, 0.3064], ["O", 0.2967, 0.4377, 0.3665], ["Ca", 0.7534, 0.6249, 0.7424], ["O", 0.7298, 0.1905, 0.4948], ["Ca", 0.1024, 0.0576, 0.7129], ["O", 0.5567, 0.8143, 0.3241], ["Ca", 0.0226, 0.8002, 0.8051], ["Ca", 0.9667, 0.5044, 0.7426], ["O", 0.4046, 0.0258, 0.4325], ["Ca", 0.7865, 0.8445, 0.5271], ["Ca", 0.4164, 0.3837, 0.3003], ["Ca", 0.2352, 0.6184, 0.6722], ["O", 0.8623, 0.5725, 0.8012], ["O", 0.1981, 0.9666, 0.6482], ["O", 0.9011, 0.7543, 0.4699], ["O", 0.145, 0.7122, 0.7322], ["O", 0.3388, 0.4844, 0.2487], ["O", 0.6052, 0.5922, 0.4139], ["Ca", 0.2945, 0.8745, 0.5914], ["O", 0.9015, 0.8013, 0.5959], ["O", 0.4326, 0.8885, 0.785], ["O", 0.0786, 0.4575, 0.8108], ["Ca", 0.9768, 0.939, 0.3024], ["O", 0.2286, 0.0184, 0.7799], ["Ca", 0.1468, 0.2829, 0.2411], ["Ca", 0.1366, 0.116, 0.8373], ["Ca", 0.6422, 0.2863, 0.5589], ["Ca", 0.5046, 0.6748, 0.4737], ["O", 0.0372, 0.3564, 0.5554], ["Ca", 0.3628, 0.9992, 0.8439], ["O", 0.7779, 0.8597, 0.2581], ["O", 0.9017, 0.5529, 0.2193], ["Ca", 0.8647, 0.1474, 0.5725], ["O", 0.06, 0.8636, 0.2414], ["Ca", 0.2668, 0.0379, 0.242], ["O", 0.3136, 0.4749, 0.4857], ["O", 0.1881, 0.1556, 0.2991], ["Ca", 0.4143, 0.3891, 0.4238], ["O", 0.1815, 0.9117, 0.5214], ["O", 0.709, 0.1431, 0.3654], ["O", 0.5438, 0.2228, 0.8292], ["Ca", 0.0005, 0.7074, 0.5383], ["Ca", 0.8097, 0.8948, 0.6608], ["Ca", 0.4309, 0.4249, 0.5536], ["Ca", 0.1954, 0.5167, 0.4238], ["Ca", 0.1583, 0.3131, 0.6283], ["Ca", 0.1032, 0.2345, 0.3645], ["Ca", 0.2729, 0.8216, 0.4661], ["Ca", 0.9412, 0.4514, 0.6168], ["Ca", 0.7044, 0.7969, 0.3799], ["Ca", 0.3119, 0.9258, 0.7195], ["O", 0.6353, 0.5516, 0.2701], ["Ca", 0.9148, 0.4005, 0.49], ["O", 0.3345, 0.5232, 0.6112], ["O", 0.6687, 0.8823, 0.458], ["O", 0.549, 0.3807, 0.6152], ["Ca", 0.8437, 0.7215, 0.2226], ["O", 0.9807, 0.1024, 0.6388], ["Ca", 0.7432, 0.0186, 0.2976], ["Ca", 0.5551, 0.6921, 0.2555], ["Ca", 0.0779, 0.0089, 0.5811], ["O", 0.5036, 0.2997, 0.3631], ["Ca", 0.4119, 0.242, 0.7609], ["Ca", 0.89, 0.3524, 0.3617], ["Ca", 0.2498, 0.5529, 0.3077], ["O", 0.2774, 0.2686, 0.6924], ["O", 0.0615, 0.409, 0.6819], ["O", 0.7756, 0.3897, 0.3018], ["Ca", 0.5838, 0.1904, 0.3098], ["Ca", 0.8969, 0.2036, 0.7048], ["O", 0.0234, 0.1592, 0.7663], ["O", 0.1987, 0.6865, 0.3751], ["O", 0.7665, 0.1307, 0.8413], ["Ca", 0.1303, 0.263, 0.4975], ["O", 0.1881, 0.7853, 0.8598], ["O", 0.713, 0.9924, 0.7198], ["Ca", 0.6092, 0.231, 0.4294], ["Ca", 0.7742, 0.3576, 0.8278], ["O", 0.9068, 0.0114, 0.3736], ["Ca", 0.2161, 0.567, 0.5468], ["Ca", 0.8129, 0.0951, 0.4339], ["O", 0.0473, 0.3681, 0.3007], ["Ca", 0.0131, 0.9666, 0.4442], ["Ca", 0.4504, 0.4862, 0.6845], ["Ca", 0.9935, 0.6669, 0.4119], ["Ca", 0.7253, 0.5911, 0.6105], ["O", 0.8226, 0.4962, 0.5483], ["Ca", 0.3394, 0.1218, 0.502], ["O", 0.6235, 0.695, 0.6693], ["O", 0.8138, 0.4559, 0.4193], ["Ca", 0.6708, 0.3392, 0.6872], ["O", 0.6841, 0.9403, 0.5834], ["O", 0.4415, 0.2615, 0.2306], ["Ca", 0.3739, 0.178, 0.6352], ["O", 0.6749, 0.1739, 0.2343], ["O", 0.5735, 0.4339, 0.7332], ["O", 0.0095, 0.3121, 0.4279], ["Ca", 0.2568, 0.6769, 0.8004], ["Ca", 0.6158, 0.0957, 0.7717], ["O", 0.9554, 0.0546, 0.5099], ["Ca", 0.052, 0.6903, 0.2813], ["O", 0.2508, 0.2167, 0.5635], ["Ca", 0.5728, 0.9796, 0.5159], ["O", 0.9483, 0.9218, 0.8436], ["O", 0.3183, 0.3238, 0.8199], ["O", 0.4713, 0.0748, 0.5717], ["Ca", 0.5215, 0.7914, 0.7256], ["O", 0.2098, 0.1651, 0.4327], ["O", 0.2997, 0.1245, 0.8926], ["O", 0.4932, 0.1281, 0.7007], ["O", 0.1215, 0.6631, 0.6041], ["O", 0.9188, 0.1497, 0.2364], ["O", 0.2701, 0.7353, 0.2636], ["Ca", 0.3927, 0.8591, 0.3411], ["O", 0.8488, 0.5491, 0.6743], ["O", 0.3934, 0.7718, 0.5228], ["Ca", 0.4599, 0.3323, 0.8745], ["Ca", 0.8389, 0.9907, 0.7976], ["O", 0.3485, 0.5883, 0.7397], ["O", 0.7881, 0.2951, 0.7485], ["Ca", 0.5137, 0.7313, 0.6004], ["Ca", 0.7174, 0.5225, 0.3485], ["O", 0.9254, 0.7335, 0.3422], ["O", 0.4166, 0.8287, 0.6561], ["Ca", 0.5922, 0.0397, 0.6437], ["O", 0.0984, 0.6104, 0.4803], ["Ca", 0.0216, 0.7585, 0.6665], ["Ca", 0.899, 0.3522, 0.2399], ["Ca", 0.3086, 0.0991, 0.3702], ["Ca", 0.6793, 0.4096, 0.228], ["H", 0.8791, 0.0719, 0.2141], ["H", 0.2968, 0.7557, 0.2282], ["H", 0.4249, 0.3119, 0.2047], ["H", 0.6433, 0.1159, 0.2047], ["H", 0.2586, 0.0802, 0.9244], ["H", 0.7409, 0.097, 0.8758], ["H", 0.0404, 0.3787, 0.8323], ["H", 0.1421, 0.7408, 0.8909]]}, "structure_after_r2scan": {"lattice_angstrom": [[11.424, 0.0, 0.0], [-5.712, 9.894, 0.0], [0.0, 0.0, 25.973]], "sites_fractional": [["W", 0.1527, 0.6399, 0.0522], ["Se", 0.8222, 0.3063, 0.9873], ["Se", 0.8232, 0.307, 0.1155], ["W", 0.3226, 0.9728, 0.0522], ["Se", 0.9886, 0.6394, 0.9865], ["Se", 0.9874, 0.6373, 0.1184], ["W", 0.1541, 0.1393, 0.0511], ["Se", 0.8219, 0.806, 0.9873], ["Se", 0.8209, 0.8059, 0.1167], ["W", 0.3221, 0.4746, 0.0525], ["Se", 0.9877, 0.1385, 0.9864], ["Se", 0.9899, 0.1397, 0.1155], ["W", 0.4889, 0.8057, 0.0523], ["Se", 0.1556, 0.4742, 0.9877], ["Se", 0.1541, 0.4727, 0.1168], ["W", 0.4865, 0.3037, 0.0517], ["Se", 0.1502, 0.9664, 0.9901], ["Se", 0.1543, 0.9725, 0.1163], ["W", 0.6545, 0.6414, 0.0519], ["Se", 0.3211, 0.3085, 0.988], ["Se", 0.32, 0.3057, 0.1157], ["W", 0.8225, 0.973, 0.0518], ["Se", 0.488, 0.6399, 0.9875], ["Se", 0.4883, 0.6397, 0.1172], ["W", 0.6547, 0.1392, 0.0519], ["Se", 0.322, 0.806, 0.988], ["Se", 0.3215, 0.806, 0.1166], ["W", 0.8258, 0.4753, 0.0518], ["Se", 0.4882, 0.1379, 0.9873], ["Se", 0.4882, 0.1393, 0.1165], ["W", 0.9853, 0.8007, 0.0527], ["Se", 0.6554, 0.4735, 0.9879], ["Se", 0.6554, 0.473, 0.1147], ["W", 0.9893, 0.3057, 0.0513], ["Se", 0.6551, 0.9725, 0.9876], ["Se", 0.6558, 0.9732, 0.1165], ["O", 0.9303, 0.8562, 0.7255], ["Ca", 0.7226, 0.558, 0.4792], ["O", 0.5365, 0.3448, 0.4902], ["O", 0.6199, 0.6501, 0.5412], ["O", 0.7738, 0.256, 0.6265], ["Ca", 0.2096, 0.386, 0.7643], ["O", 0.3816, 0.022, 0.3081], ["O", 0.306, 0.4454, 0.3625], ["Ca", 0.7614, 0.6379, 0.7428], ["O", 0.7437, 0.2054, 0.4962], ["Ca", 0.1101, 0.0719, 0.7144], ["O", 0.5718, 0.8253, 0.3278], ["Ca", 0.0271, 0.8141, 0.8062], ["Ca", 0.9743, 0.5179, 0.744], ["O", 0.4174, 0.0403, 0.4353], ["Ca", 0.7951, 0.8606, 0.5298], ["Ca", 0.4189, 0.3845, 0.3001], ["Ca", 0.2428, 0.632, 0.6732], ["O", 0.8697, 0.5871, 0.8029], ["O", 0.2066, 0.9811, 0.6498], ["O", 0.9104, 0.765, 0.4658], ["O", 0.1522, 0.7253, 0.7329], ["O", 0.3363, 0.4697, 0.2428], ["O", 0.6132, 0.6006, 0.4149], ["Ca", 0.3034, 0.8896, 0.5939], ["O", 0.9112, 0.815, 0.5961], ["O", 0.438, 0.9011, 0.7869], ["O", 0.0875, 0.4705, 0.8124], ["Ca", 0.9915, 0.94, 0.3047], ["O", 0.2335, 0.0313, 0.7819], ["Ca", 0.1409, 0.2698, 0.2407], ["Ca", 0.1425, 0.1291, 0.8379], ["Ca", 0.6532, 0.3012, 0.5604], ["Ca", 0.514, 0.6889, 0.4764], ["O", 0.0469, 0.3718, 0.5554], ["Ca", 0.3647, 0.008, 0.8445], ["O", 0.7906, 0.8663, 0.2592], ["O", 0.9012, 0.5447, 0.2142], ["Ca", 0.8744, 0.1631, 0.5742], ["O", 0.0767, 0.8682, 0.2409], ["Ca", 0.2797, 0.0491, 0.2436], ["O", 0.3235, 0.4896, 0.4841], ["O", 0.1952, 0.1557, 0.2998], ["Ca", 0.4235, 0.4014, 0.424], ["O", 0.185, 0.9295, 0.5211], ["O", 0.729, 0.1564, 0.3672], ["O", 0.545, 0.2311, 0.8325], ["Ca", 0.0084, 0.722, 0.5377], ["Ca", 0.8174, 0.9094, 0.6633], ["Ca", 0.4411, 0.4397, 0.555], ["Ca", 0.2073, 0.5301, 0.4206], ["Ca", 0.1674, 0.3282, 0.63], ["Ca", 0.1131, 0.2392, 0.3661], ["Ca", 0.2848, 0.8418, 0.4715], ["Ca", 0.9505, 0.4662, 0.6175], ["Ca", 0.719, 0.8071, 0.3863], ["Ca", 0.319, 0.9393, 0.721], ["O", 0.6384, 0.5545, 0.2704], ["Ca", 0.9279, 0.4161, 0.4898], ["O", 0.343, 0.5374, 0.6116], ["O", 0.6802, 0.8954, 0.4603], ["O", 0.5585, 0.3948, 0.6165], ["Ca", 0.8509, 0.7177, 0.2336], ["O", 0.9892, 0.1168, 0.6409], ["Ca", 0.7654, 0.0254, 0.3058], ["Ca", 0.5675, 0.7033, 0.2599], ["Ca", 0.0872, 0.0248, 0.5836], ["O", 0.5137, 0.3069, 0.3625], ["Ca", 0.4197, 0.2556, 0.7627], ["Ca", 0.9054, 0.3671, 0.3608], ["Ca", 0.2475, 0.5431, 0.3009], ["O", 0.2854, 0.2837, 0.6949], ["O", 0.0689, 0.4228, 0.6832], ["O", 0.7806, 0.3914, 0.3], ["Ca", 0.5954, 0.1904, 0.3138], ["Ca", 0.9044, 0.2178, 0.7065], ["O", 0.0303, 0.1719, 0.7692], ["O", 0.183, 0.6696, 0.3603], ["O", 0.7733, 0.1467, 0.8433], ["Ca", 0.1417, 0.2793, 0.4988], ["O", 0.1913, 0.7962, 0.8613], ["O", 0.7206, 0.0059, 0.7224], ["Ca", 0.6231, 0.2448, 0.4319], ["Ca", 0.776, 0.3723, 0.829], ["O", 0.9189, 0.0179, 0.3738], ["Ca", 0.2261, 0.5814, 0.5467], ["Ca", 0.8287, 0.1089, 0.4369], ["O", 0.047, 0.3591, 0.2972], ["Ca", 0.0341, 0.9817, 0.4506], ["Ca", 0.4592, 0.5005, 0.6862], ["Ca", 0.0002, 0.6747, 0.4082], ["Ca", 0.7343, 0.6057, 0.6117], ["O", 0.834, 0.5103, 0.5478], ["Ca", 0.3525, 0.1394, 0.5049], ["O", 0.6324, 0.7085, 0.6707], ["O", 0.8222, 0.4655, 0.4184], ["Ca", 0.6791, 0.3527, 0.6887], ["O", 0.6941, 0.9549, 0.5852], ["O", 0.4357, 0.2734, 0.223], ["Ca", 0.383, 0.1933, 0.6372], ["O", 0.6631, 0.1856, 0.2305], ["O", 0.5813, 0.4466, 0.7349], ["O", 0.0236, 0.3259, 0.4272], ["Ca", 0.2616, 0.6889, 0.801], ["Ca", 0.6227, 0.1083, 0.7736], ["O", 0.9652, 0.0699, 0.511], ["Ca", 0.0717, 0.692, 0.2791], ["O", 0.2604, 0.2322, 0.5647], ["Ca", 0.5843, 0.9949, 0.5176], ["O", 0.9538, 0.9359, 0.848], ["O", 0.3255, 0.3348, 0.8229], ["O", 0.4789, 0.0892, 0.5719], ["Ca", 0.5287, 0.8049, 0.7276], ["O", 0.2238, 0.1804, 0.433], ["O", 0.2974, 0.127, 0.8973], ["O", 0.5007, 0.142, 0.7027], ["O", 0.1301, 0.6777, 0.603], ["O", 0.9106, 0.1428, 0.2323], ["O", 0.294, 0.7379, 0.2578], ["Ca", 0.3923, 0.8504, 0.3362], ["O", 0.8571, 0.5627, 0.6755], ["O", 0.4038, 0.7877, 0.5254], ["Ca", 0.4593, 0.3348, 0.8781], ["Ca", 0.8446, 0.0055, 0.8006], ["O", 0.355, 0.6014, 0.741], ["O", 0.7948, 0.309, 0.7508], ["Ca", 0.5221, 0.7462, 0.6025], ["Ca", 0.7205, 0.5233, 0.3488], ["O", 0.9277, 0.7255, 0.3333], ["O", 0.4242, 0.8434, 0.6581], ["Ca", 0.6008, 0.054, 0.6455], ["O", 0.1132, 0.6287, 0.4756], ["Ca", 0.0296, 0.7722, 0.6675], ["Ca", 0.8932, 0.3427, 0.2384], ["Ca", 0.3232, 0.1086, 0.3729], ["Ca", 0.6729, 0.4047, 0.2277], ["H", 0.8706, 0.0513, 0.219], ["H", 0.318, 0.7619, 0.2224], ["H", 0.4136, 0.341, 0.2111], ["H", 0.6259, 0.1159, 0.2048], ["H", 0.229, 0.0573, 0.9185], ["H", 0.7404, 0.1126, 0.8774], ["H", 0.0369, 0.3853, 0.83], ["H", 0.1347, 0.7379, 0.8883]]}, "definitions": "The barrier for holes is the channel's valence edge less the insulator's, and that for electrons is the insulator's conduction edge less the channel's. By our own rule, the glass's valence edge passes over one filled level for every 20 anions, which in oxides usually puts it 0.2 to 0.7 eV under the highest, and with nitrogen can put it further. Its conduction edge passes over up to as many empty levels that are spread over fewer than ten atoms.", "notes_on_the_results": {"caveats": ["Half or more of this design's stacks partly crystallised, so its mean barriers aren't those of a wholly amorphous insulator."]}, "run_times": ["r²SCAN and HSE06 on the channel in our DFT code, 2 runs (3 to 12 atoms): 24 to 45 s each on 16 vCPUs (AMD EPYC, Intel Xeon).", "melt, quench and vibrations of the glass with PET-MAD, 6 runs (112 atoms): 1,870 to 2,284 s each on 4 vCPUs (AMD EPYC).", "r²SCAN relaxation of the glass in our DFT code, 6 runs (112 atoms): 133 to 741 s each on 16 vCPUs (AMD EPYC).", "levels of the glass in our DFT code, once with HSE06 and twice with dielectric-dependent PBE0, 6 runs (112 atoms): 326 to 710 s each on 16 vCPUs (AMD EPYC, Intel Xeon).", "melt and quench of the film with PET-MAD, 16 runs (144 atoms): 1,936 to 2,620 s each on 4 vCPUs (AMD EPYC).", "relaxation of the sheet on the film with PET-MAD and D3, 16 runs (180 atoms): 167 to 619 s each on 4 vCPUs (AMD EPYC, Intel Xeon).", "r²SCAN+rVV10 relaxation of the stack in our DFT code, 16 runs (180 atoms): 101 to 288 s each on 16 vCPUs (AMD EPYC, Intel Xeon)."]}